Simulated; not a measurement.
{"formula": "Sc6MnAl2", "space_group": "P-62m", "property": "Bader charges", "method": {"name": "r²SCAN, with Bader's analysis of the density", "program": "our DFT code", "known_error": "In our tests on over 100 crystals, our DFT code's and VASP's mean charges of an element differed by 0.01 e in the median, and by about 0.3 e at most, in perchlorates, where our DFT code's match a calculation with all the electrons."}, "notes": ["Sites are numbered by element in the order of the structure's list, and are given only where an element's atoms differ by 0.05 e or more.", "A Bader charge is not an oxidation state: in a salt it's usually smaller, and in an alloy it also counts how the atoms share the space.", "Our own script averages the atoms' charges, and gives any maximum of the density on a bond between two like atoms of a non-metal or metalloid to those atoms.", "Electrons between the atoms, as in an electride, count as an atom's unless the density has a maximum there.", "The remaining notes are on the crystal's structure and ground state.", "r²SCAN can give a metal moments that are too large, or that the real one lacks, and can choose the wrong order."], "structure": {"cell": {"a": 8.118, "c": 3.419}, "sites": [["Sc", "3f", 0.385, 0, 0], ["Sc", "3g", 0.7307, 0, 0.5], ["Mn", "1a", 0, 0, 0], ["Al", "2d", "1/3", "2/3", 0.5]], "relaxed_in": "r²SCAN", "starting_structure": "a calculated one from the Alexandria database"}, "values": {"mean_charges_e": {"Sc": 1.2, "Mn": -2.79, "Al": -2.21}, "charges_of_unlike_sites_e": {"Sc1": 1.26, "Sc2": 1.14}, "mean_basin_volumes_Å3": {"Sc": 14.7, "Mn": 35.7, "Al": 35.6}}, "ground_state": {"method": "r²SCAN", "program": "our DFT code", "energy_above_hull_meV_per_atom": 57, "magnetic_order": "ferromagnetic"}, "run_times": {"this_property": ["Our DFT code, r²SCAN single point with Bader charges (9 atoms, 540 k-points, spin-polarised): 1.7 min on 4 vCPUs (AMD EPYC)."]}}